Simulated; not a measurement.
{"formula": "Na4NiCr3Se8", "space_group": "R-3m", "property": "relaxed structure and formation energy", "method": {"name": "r²SCAN", "program": "dft", "known_error": "On magnetic metals in our tests, it missed measured formation enthalpies by 0.08 eV per atom and volumes by 2% on average. Its competing phases and elements may have used any of our builds. Put on one zero, their energies agreed within 0.13 meV per atom in nine of ten, but about one magnetic run in fifty ended in another state."}, "notes": ["A learned potential took the relaxation's first steps, and DFT finished it. No distortion of lower symmetry was looked for, except any that an order of spins or orbitals brings, so the crystal may be unstable against one.", "The hull is built from a list of measured and predicted phases of these elements, in the same method. Most of those were relaxed by a learned potential and then loosely by DFT, which in a few left the potential's cell as it was.", "In our tests the cohesive energies of 22 transition metals missed by 0.4 eV per atom on average, and a compound carries its elements' errors in proportion.", "The states at the Fermi level are averaged over about 0.1 eV.", "A label such as Na1 counts that element's sites, in the structure's order.", "Our list of phases has no other structure of this formula, so none was compared.", "Without a U, r²SCAN can turn an insulating sulfide or selenide with moments into a metal, as r²SCAN did GaV₄S₈ in our tests, though most such metals had no gap in HSE06 either.", "r²SCAN can give a metal moments that are too large, or that the real one lacks, and can choose the wrong order."], "caution": "Some of these results are doubtful; see the notes after them.", "structure": {"cell": {"a": 7.47, "c": 20.306}, "sites": [["Na", "3a", 0, 0, 0], ["Na", "9e", 0.5, 0, 0], ["Ni", "3b", 0, 0, 0.5], ["Cr", "9d", 0.5, 0, 0.5], ["Se", "6c", 0, 0, 0.2347], ["Se", "18h", 0.1647, 0.8353, 0.5661]], "relaxed_in": "r²SCAN", "before_relaxation": {"source": "a calculated one from the Alexandria database", "space_group": "R-3m", "cell": {"a": 7.513, "c": 20.409}, "sites": [["Na", "3a", 0, 0, 0], ["Na", "9e", 0.5, 0, 0], ["Ni", "3b", 0, 0, 0.5], ["Cr", "9d", 0.5, 0, 0.5], ["Se", "6c", 0, 0, 0.2337], ["Se", "18h", 0.1642, 0.8358, 0.5646]]}}, "values": {"formation_energy_eV_per_atom": -0.983, "energy_above_hull_meV_per_atom": 21, "cohesive_energy_eV_per_atom": 3.46, "band_gap_eV": 0.0, "states_at_fermi_level_per_eV_per_atom": 0.13, "unenhanced_sommerfeld_coefficient_mJ_per_K2_per_mol_of_atoms": 0.3, "density_g_per_cm3": 4.76, "volume_Å3_per_atom": 20.44, "magnetic_order": "ferrimagnetic", "kind_of_order_is_decided_in_this_method": false, "net_moment_μB_per_formula_unit": 8.0, "dimensions_of_bonding": 3, "is_polar": false, "nearest_neighbours_Å": {"Ni–Se": 2.52, "Cr–Se": 2.55, "Na–Se": 2.94}, "neighbours": {"Na1": "6 Se at 2.99 Å [NaSe₆ octahedron, angles 78 to 102°]", "Na2": "6 Se (2 at 2.94 and 4 at 2.96 Å) [NaSe₆ octahedron, angles 77 to 103°]", "Ni": "6 Se at 2.52 Å [NiSe₆ octahedron, angles 86 to 94°]", "Cr": "6 Se (4 at 2.55 and 2 at 2.56 Å) [CrSe₆ octahedron, angles 84 to 96°]", "Se1": "3 Cr at 2.56 Å and 3 Na at 2.94 Å", "Se2": "1 Ni at 2.52 Å, 2 Cr at 2.55 Å and 3 Na (2 at 2.96 and 1 at 2.99 Å)"}, "shortest_distances_of_other_pairs_Å": {"Na–Na": 3.74, "Ni–Cr": 3.74, "Cr–Cr": 3.74}, "lowest_mixture_of_other_formulas": [{"formula": "NaCrSe2", "space_group": "R-3m", "share_of_atoms": 0.75, "formation_energy_eV_per_atom": -1.105, "structure_is_from": "the Materials Project"}, {"formula": "Ni3Se4", "space_group": "Fd-3m", "share_of_atoms": 0.146, "formation_energy_eV_per_atom": -0.368, "structure_is_from": "the Materials Project"}, {"formula": "Na2Se", "space_group": "Fm-3m", "share_of_atoms": 0.062, "formation_energy_eV_per_atom": -1.266, "structure_is_from": "the Materials Project"}, {"formula": "Na2Se2", "space_group": "P6_3/mmc", "share_of_atoms": 0.042, "formation_energy_eV_per_atom": -0.997, "structure_is_from": "the Materials Project"}], "energy_above_that_mixture_meV_per_atom": 21}, "notes_on_the_results": {"notes": ["Through its 6 Se, Na1 shares edges with 6 Na and 6 Cr, and corners with 6 Ni. Through its 6 Se, Na2 shares edges with 6 Na, 2 Ni and 4 Cr, and corners with 6 Cr. Through its 6 Se, Ni shares edges with 6 Na and 6 Cr, and corners with 6 Na. Through its 6 Se, Cr shares edges with 6 Na, 2 Ni and 4 Cr, and corners with 6 Na.", "The formation energy is relative to bcc Na, ferromagnetic fcc Ni, antiferromagnetic bcc Cr and trigonal Se.", "The magnetic order is undecided, since the lowest states are too close to rank with confidence.", "It has no gap, as the valence and conduction bands overlap, by at least 0.24 eV."]}, "run_times": {"relaxation_and_ground_state": ["The learned potential PET-OMat, first guess at the structure, which DFT may not use (16 atoms): 11 s on 4 vCPUs (AMD EPYC).", "r²SCAN single point, 4 runs (16 atoms): from 27 s (100 k-points, light settings) to 38 s (100 k-points, spin-polarised, light settings) on 4 vCPUs (Intel Xeon), summing to 2.0 min.", "r²SCAN single point, 11 runs (spin-polarised): from 13 s (16 atoms, 128 k-points, light settings) to 1.8 min (32 atoms, 392 k-points) on 16 vCPUs (Intel Xeon), summing to 8.5 min.", "r²SCAN relaxation, 3 runs (spin-polarised): from 15 s (16 atoms, 5×5×5 k-mesh, 4 steps) to 34 s (32 atoms, 64 k-points, 4 steps) on 16 vCPUs (Intel Xeon), summing to 70 s.", "r²SCAN single point with band energies, 5 runs (16 atoms, 784 k-points, spin-polarised): from 25 s (bands at 15 k-points) to 59 s (bands at 17 k-points) on 16 vCPUs, summing to 3.7 min.", "Together these used 3.7 vCPU-hours."]}}